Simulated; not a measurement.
{"formula": "CaTi3O7", "space_group": "Pnma", "property": "phonon spectrum", "method": {"name": "harmonic phonons by finite displacements in r²SCAN", "program": "The DFT code for the forces and phonopy 4.13 for the interpolation, with our own scripts for the force constants and sums", "known_error": "In our tests of r²SCAN on insulators without moments, the highest optical frequency at Γ, without any longitudinal shift, was typically 1.3% from the measured one (91 crystals) and the entropy at 298 K 1.2% (62), with nine in ten within about 6 and 4%, but one soft polar mode was 30% too low."}, "notes": ["The force constants are from frozen waves at 8 distinct wavevectors, on a superlattice that is at least 10 Å across.", "The LO–TO splitting is from Born charges and ε∞ found by perturbation theory with r²SCAN.", "The optical frequencies at Γ are without the shift of the longitudinal modes.", "The sums over the modes are given whether or not the crystal survives to each temperature, and leave out anharmonicity and thermal expansion.", "An instability between the calculated wavevectors could be missed, as could a weak one to a uniform strain.", "The Debye temperature is that of a Debye spectrum with the same mean frequency, and can lie far from the usual one, which rests on the sound waves.", "The dispersion's lines are in the reciprocal axes of the conventional cell, and run from Γ up to the wave that doubles the primitive cell. A point with * is interpolated, which is least sure for the lowest branches, and can make a real mode imaginary. At ζ = 0 the longitudinal modes have their shift for that direction. Only the lowest and the highest modes are listed, and … stands for the rest.", "Wavevectors q are in the reciprocal axes of the conventional cell.", "The remaining notes are on the crystal's structure and ground state.", "In a wide-gap oxide of Ti, V, Nb, Ta, Mo or W, the gap in r²SCAN is typically 0 to 15% below the measured edge of absorption, by our tests."], "structure": {"cell": {"a": 10.282, "b": 10.553, "c": 5.375}, "sites": [["Ca", "4c", 0.0783, 0.25, 0.1924], ["Ti", "4c", 0.2939, 0.25, 0.7075], ["Ti", "8d", 0.1859, 0.5211, 0.7163], ["O", "4c", 0.4564, 0.25, 0.6892], ["O", "8d", 0.0314, 0.5667, 0.7351], ["O", "8d", 0.227, 0.1209, 0.4741], ["O", "8d", 0.2326, 0.1206, 0.9516]], "relaxed_in": "r²SCAN", "starting_structure": "a calculated one from the Materials Project"}, "values": {"has_imaginary_modes": false, "highest_frequency_cm-1": 1041, "optical_frequencies_at_gamma_cm-1": [69, 70, 94, 100, 100, 108, 111, 113, 118, 120, 130, 136, 143, 150, 158, 160, 162, 162, 163, 171, 173, 173, 177, 180, 189, 191, 191, 193, 194, 197, 202, 214, 214, 216, 219, 223, 225, 227, 236, 239, 240, 240, 240, 279, 280, 281, 283, 283, 286, 291, 301, 302, 305, 307, 307, 308, 309, 314, 318, 319, 329, 329, 331, 334, 338, 342, 350, 350, 351, 354, 357, 358, 372, 376, 379, 388, 390, 391, 410, 412, 413, 419, 420, 426, 428, 436, 438, 451, 451, 475, 476, 489, 492, 501, 502, 502, 504, 514, 515, 522, 535, 548, 548, 563, 565, 597, 598, 634, 650, 664, 673, 682, 703, 714, 727, 728, 732, 894, 905, 916, 919, 929, 948, 950, 953, 971, 974, 994, 1033], "highest_longitudinal_frequency_at_gamma_cm-1": 1041, "frequencies_at_zone_boundary_cm-1": {"q = (1/2, 0, 0)": [39, 39, 51, 51, 68, 68, 90, 90, 105, 105, 116, 116, 137, 137, 139, 139, 158, 158, 162, 162, 162, 162, 171, 171, 181, 181, 190, 190, 194, 194, 197, 197, 200, 200, 203, 203, 215, 215, 223, 223, 239, 239, 240, 240, 246, 246, 281, 281, 281, 281, 286, 286, 291, 291, 308, 308, 308, 308, 311, 311, 311, 311, 326, 326, 329, 329, 342, 342, 349, 349, 350, 350, 354, 354, 362, 362, 377, 377, 391, 391, 398, 398, 413, 413, 420, 420, 430, 430, 432, 432, 452, 452, 476, 476, 495, 495, 502, 502, 512, 512, 516, 516, 530, 530, 548, 548, 565, 565, 598, 598, 641, 641, 670, 670, 698, 698, 716, 716, 720, 720, 906, 906, 921, 921, 939, 939, 964, 964, 983, 983, 1037, 1037], "q = (0, 1/2, 0)": [51, 51, 58, 58, 85, 85, 93, 93, 115, 115, 128, 128, 134, 134, 149, 149, 154, 154, 157, 157, 160, 160, 164, 164, 176, 176, 177, 177, 182, 182, 199, 199, 208, 208, 212, 212, 215, 215, 227, 227, 232, 232, 241, 241, 241, 241, 247, 247, 284, 284, 287, 287, 296, 296, 301, 301, 309, 309, 312, 312, 315, 315, 316, 316, 334, 334, 340, 340, 342, 342, 358, 358, 373, 373, 375, 375, 375, 375, 378, 378, 397, 397, 408, 408, 408, 408, 434, 434, 468, 468, 473, 473, 487, 487, 487, 487, 490, 490, 491, 491, 535, 535, 548, 548, 575, 575, 580, 580, 582, 582, 642, 642, 679, 679, 709, 709, 725, 725, 730, 730, 899, 899, 921, 921, 945, 945, 962, 962, 963, 963, 1013, 1013], "q = (1/2, 1/2, 0)": [60, 60, 60, 60, 79, 79, 79, 79, 123, 123, 123, 123, 143, 143, 143, 143, 157, 157, 157, 157, 169, 169, 169, 169, 172, 172, 172, 172, 196, 196, 196, 196, 201, 201, 201, 201, 223, 223, 223, 223, 238, 238, 238, 238, 243, 243, 243, 243, 285, 285, 285, 285, 299, 299, 299, 299, 311, 311, 311, 311, 315, 315, 315, 315, 339, 339, 339, 339, 352, 352, 352, 352, 374, 374, 374, 374, 376, 376, 376, 376, 408, 408, 408, 408, 412, 412, 412, 412, 471, 471, 471, 471, 486, 486, 486, 486, 490, 490, 490, 490, 545, 545, 545, 545, 579, 579, 579, 579, 598, 598, 598, 598, 685, 685, 685, 685, 719, 719, 719, 719, 912, 912, 912, 912, 955, 955, 955, 955, 1001, 1001, 1001, 1001], "q = (1/2, 0, 1/2)": [76, 76, 95, 95, 104, 104, 105, 105, 116, 116, 123, 123, 129, 129, 129, 129, 136, 136, 161, 161, 165, 165, 178, 178, 179, 179, 193, 193, 199, 199, 199, 199, 201, 201, 211, 211, 222, 222, 222, 222, 228, 228, 231, 231, 260, 260, 270, 270, 272, 272, 273, 273, 284, 284, 295, 295, 317, 317, 324, 324, 327, 327, 330, 330, 347, 347, 350, 350, 351, 351, 355, 355, 403, 403, 404, 404, 407, 407, 416, 416, 423, 423, 432, 432, 436, 436, 436, 436, 445, 445, 447, 447, 462, 462, 463, 463, 502, 502, 502, 502, 548, 548, 549, 549, 583, 583, 583, 583, 638, 638, 646, 646, 665, 665, 676, 676, 703, 703, 705, 705, 920, 920, 924, 924, 943, 943, 946, 946, 966, 966, 969, 969], "q = (0, 1/2, 1/2)": [79, 79, 90, 90, 100, 100, 109, 109, 119, 119, 125, 125, 133, 133, 135, 135, 144, 144, 146, 146, 172, 172, 175, 175, 181, 181, 181, 181, 186, 186, 204, 204, 207, 207, 210, 210, 219, 219, 219, 219, 244, 244, 245, 245, 261, 261, 266, 266, 274, 274, 278, 278, 287, 287, 288, 288, 317, 317, 325, 325, 328, 328, 335, 335, 336, 336, 337, 337, 351, 351, 371, 371, 390, 390, 394, 394, 418, 418, 425, 425, 431, 431, 431, 431, 437, 437, 440, 440, 444, 444, 447, 447, 459, 459, 460, 460, 501, 501, 502, 502, 531, 531, 537, 537, 591, 591, 597, 597, 627, 627, 651, 651, 660, 660, 686, 686, 696, 696, 725, 725, 901, 901, 932, 932, 940, 940, 948, 948, 961, 961, 975, 975], "q = (0, 0, 1/2)": [86, 86, 86, 86, 95, 95, 106, 106, 119, 119, 125, 125, 131, 131, 135, 135, 141, 141, 161, 161, 165, 165, 170, 170, 181, 181, 188, 188, 191, 191, 194, 194, 206, 206, 217, 217, 219, 219, 223, 223, 226, 226, 236, 236, 262, 262, 269, 269, 270, 270, 276, 276, 282, 282, 297, 297, 315, 315, 319, 319, 326, 326, 341, 341, 344, 344, 346, 346, 351, 351, 358, 358, 400, 400, 406, 406, 409, 409, 417, 417, 422, 422, 430, 430, 435, 435, 437, 437, 443, 443, 448, 448, 462, 462, 463, 463, 502, 502, 503, 503, 544, 544, 554, 554, 582, 582, 584, 584, 629, 629, 652, 652, 656, 656, 684, 684, 689, 689, 737, 737, 902, 902, 934, 934, 935, 935, 952, 952, 954, 954, 980, 980], "q = (1/2, 1/2, 1/2)": [87, 87, 87, 87, 106, 106, 106, 106, 119, 119, 119, 119, 129, 129, 129, 129, 149, 149, 149, 149, 172, 172, 172, 172, 183, 183, 183, 183, 194, 194, 194, 194, 208, 208, 208, 208, 221, 221, 221, 221, 245, 245, 245, 245, 263, 263, 263, 263, 275, 275, 275, 275, 287, 287, 287, 287, 321, 321, 321, 321, 332, 332, 332, 332, 336, 336, 336, 336, 362, 362, 362, 362, 392, 392, 392, 392, 418, 418, 418, 418, 434, 434, 434, 434, 440, 440, 440, 440, 445, 445, 445, 445, 459, 459, 459, 459, 502, 502, 502, 502, 534, 534, 534, 534, 594, 594, 594, 594, 641, 641, 641, 641, 673, 673, 673, 673, 701, 701, 701, 701, 920, 920, 920, 920, 951, 951, 951, 951, 963, 963, 963, 963]}, "dispersion_cm-1": {"(ζ, 0, 0)": {"ζ = 0": [0, 0, 0, 69, 70, 94, 100, 100, 108, 111, 113, 118, 120, 130, 136, 143, 150, "…", 971, 974, 994, 1033, 1041], "ζ = 1/4*": [23, 25, 26, 66, 68, 88, 92, 97, 101, 110, 113, 117, 129, 136, 137, "…", 971, 975, 991, 1034, 1040], "ζ = 1/2": [39, 39, 51, 51, 68, 68, 90, 90, 105, 105, 116, 116, 137, 137, 139, 139, 158, 158, 162, 162, 163, 163, 171, 171, 181, 181, 190, 190, 194, 194, "…", 921, 921, 939, 939, 964, 964, 983, 983, 1037, 1037]}, "(0, ζ, 0)": {"ζ = 0": [0, 0, 0, 69, 70, 94, 100, 101, 108, 111, 113, 118, 120, 130, 136, 143, 150, "…", 953, 971, 974, 994, 1033], "ζ = 1/4*": [26, 29, 62, 75, 76, 83, 84, 98, 108, 108, 124, 125, 130, 131, 142, "…", 957, 969, 971, 999, 1027], "ζ = 1/2": [51, 51, 58, 58, 85, 85, 93, 93, 115, 115, 128, 128, 134, 134, 149, 149, 154, 154, 157, 157, 160, 160, 164, 164, 176, 176, 177, 177, 182, 182, "…", 921, 921, 945, 945, 962, 962, 963, 963, 1013, 1013]}, "(0, 0, ζ)": {"ζ = 0": [0, 0, 0, 69, 70, 94, 100, 100, 108, 111, 113, 118, 123, 130, 136, 143, 150, "…", 953, 971, 974, 994, 1033], "ζ = 1/4*": [47, 53, 81, 89, 90, 103, 106, 109, 110, 116, 116, 120, 129, 136, 138, 140, "…", 949, 964, 966, 981, 1013], "ζ = 1/2": [86, 86, 86, 86, 95, 95, 106, 106, 119, 119, 125, 125, 131, 131, 135, 135, 141, 141, 161, 161, 165, 165, 170, 170, 181, 181, 188, 188, 191, 191, "…", 934, 934, 935, 935, 952, 952, 954, 954, 980, 980]}}, "density_of_states": {"bin_width_cm-1": 100, "percent_of_modes": [5, 20, 17, 17, 16, 7, 6, 3, 0, 8, 1]}, "mean_frequency_cm-1": 394, "mean_frequency_by_element_cm-1": {"Ca": 209, "Ti": 355, "O": 437}, "debye_temperature_of_the_mean_frequency_K": 755, "widest_gap_cm-1": 151, "branch_groups": [{"branches": 120, "range_cm-1": [0, 743], "kinetic_energy_percent": {"O": 63, "Ti": 28}}, {"branches": 12, "range_cm-1": [894, 1041], "kinetic_energy_percent": {"O": 75, "Ti": 25}}], "zero_point_energy_meV_per_atom": 73.2, "vibrational_free_energy_meV_per_atom": {"50 K": 73, "100 K": 72, "200 K": 64, "298 K": 49, "600 K": -32, "1000 K": -194}, "vibrational_entropy_J_per_K_mol_atoms": {"50 K": 0.9, "100 K": 4.0, "200 K": 11.4, "298 K": 18.0, "600 K": 32.5, "1000 K": 44.5}, "isochoric_heat_capacity_J_per_K_mol_atoms": {"50 K": 2.3, "100 K": 7.1, "200 K": 14.4, "298 K": 18.3, "600 K": 22.7, "1000 K": 24.1}, "isochoric_specific_heat_at_298_K_J_per_g_K": 0.682, "mean_on_site_force_constant_N_per_m": {"Ca": 122, "Ti": 508, "O": 236}, "rms_displacement_along_one_axis_at_298_K_Å": {"Ca": 0.091, "Ti": 0.075, "O": 0.098}, "rms_displacement_along_one_axis_at_0_K_Å": {"Ca": 0.05, "Ti": 0.04, "O": 0.06}, "rms_displacement_by_axis_at_298_K_Å": {"Ca": {"a": 0.091, "b": 0.085, "c": 0.099}, "Ti": {"a": 0.092, "b": 0.065, "c": 0.066}, "O": {"a": 0.104, "b": 0.093, "c": 0.096}}}, "ground_state": {"method": "r²SCAN", "program": "dft", "energy_above_hull_meV_per_atom": 92, "magnetic_order": "none"}, "notes_on_the_results": {"notes": ["The zone's boundary is listed only where a wave doubles the cell. The softest mode there has 50% of its kinetic energy on Ti, 39% on O and 10% on Ca."]}, "run_times": {"this_property": ["r²SCAN single point, 159 runs: from 19 s (44 atoms, 32 k-points) to 65 s (88 atoms, 16 k-points) on 16 vCPUs, summing to 2.0 h.", "r²SCAN DFPT permittivity and Born charges with their ground state (44 atoms, 24 k-points, further k-points of its own for the field's response): 3.0 min on 4 vCPUs (Intel Xeon 6975P-C).", "phonopy, phonon spectrum and thermal properties from given force constants (44 atoms): 20 s on 4 vCPUs (Intel Xeon).", "phonopy, phonon density of states from given force constants (44 atoms): 3 s on 4 vCPUs (Intel Xeon).", "phonopy, phonon dispersion from given force constants (44 atoms): 2 s on 4 vCPUs (Intel Xeon).", "Together these used 32 vCPU-hours."]}}